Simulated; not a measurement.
{"formula": "HgCdTeSe", "space_group": "R3m", "property": "point defect", "of": {"defect": "Hg vacancy"}, "method": {"name": "r²SCAN+rVV10 supercell at one k-point, searched from several starting structures in PBEsol, corrected for its size, and set against HSE06's band edges", "program": "VASP 6.6.1, with our DFT code for the band edges and the permittivity, and pydefect 0.10.1 for the correction", "known_error": "This sort of defect wasn't checked systematically, but donors' levels deeper than 0.1 eV were 0.4 eV from measured ones on average, and anion vacancies' 0.6 eV; formation energies were 0.5 eV off for Schottky and Frenkel pairs, nearly all in halides, and a like calculation of neutral oxygen vacancies was 0.8 eV off; those tests had no host whose gap r²SCAN closes."}, "notes": ["Only the nearest neighbours are listed, so longer bonds may be left out."], "caution": "Some of these results are doubtful; see the notes after them.", "values": {"host_band_gap_eV": 0.4, "stable_charges": [0, -2], "further_charges_may_be_stable": true, "transition_levels": [{"charges": "0/-2", "above_valence_band_eV": 0.15, "below_conduction_band_eV": 0.25}], "formation_energy_with_fermi_level_at_valence_band_top_eV": {"+2": 1.73, "0": 1.07, "-2": 1.37}, "formation_energy_with_fermi_level_in_mid_gap_eV": 0.97, "growth_for_these_energies": {"favours_the_defect": "most", "chemical_potentials_from_elements_at_0_K_eV": {"Hg": -0.32}, "in_equilibrium_with": ["the phases into which the crystal would decompose, in its place", "elemental Te", "solid HgTe from the Materials Project"]}, "opposite_growth": {"chemical_potentials_from_elements_at_0_K_eV": {"Hg": 0.0}, "in_equilibrium_with": ["the phases into which the crystal would decompose, in its place", "elemental Hg"], "adds_to_formation_energy_eV": 0.32}}, "structure": {"cell": {"a": 4.474, "c": 21.856}, "sites": [["Hg", "3a", 0, 0, 0], ["Cd", "3a", 0, 0, 0.4892], ["Te", "3a", 0, 0, 0.6189], ["Se", "3a", 0, 0, 0.122]], "relaxed_in": "r²SCAN+rVV10", "starting_structure": "a calculated one from the Alexandria database"}, "ground_state": {"method": "r²SCAN+rVV10", "program": "our DFT code", "energy_above_hull_meV_per_atom": 41, "magnetic_order": "none"}, "notes_on_the_results": {"notes": ["Charges from +2 to −2 were calculated, in a supercell of 48 atoms whose images lie 11.8 Å apart. There, at one mean-value k-point, away from Γ, VASP relaxed 22 defect structures with PBEsol, and then, with r²SCAN+rVV10, the best at each charge that the defect held. A relaxation stops, often at its first step in the second functional, once it is predicted to gain under 4 meV more in the first or 8 meV in the second, and that gain is counted. One that runs out of steps may have up to 50 meV left. The size correction (after Kumagai and Oba) uses a static permittivity of 13.4 to 15.1 by axis, from our DFT code's perturbation theory with r²SCAN. That functional gives this crystal next to no gap, so the permittivity is a rough one, from a coarse k-mesh that avoids the points of high symmetry.", "Aligned by the mean electrostatic potential, HSE06's valence-band top lies 0.19 eV below r²SCAN+rVV10's, and its conduction-band bottom 0.21 eV above r²SCAN+rVV10's, whose gap is 0.00 eV with the supercell's settings. Since its bands meet or nearly do, r²SCAN+rVV10's edges needn't be the same states as HSE06's, so whatever rests on them is rough. Spin–orbit coupling is left out, and may narrow that gap by up to a few tenths of an eV. Unless it is said below, a deep level stays put while those edges move, so its depth changes by that edge's shift.", "The level (0/−2) takes more than one electron at once, but there the charge −1 lies 0.05 eV higher by a hydrogen-like estimate, so near that a negative U isn't shown. No positive state was found to be stable in the gap (though the crossing (+2/0) lies only 0.33 eV inside the valence band).", "At a charge of −2, its nearest Se (at first 2.67 Å away) moves about 0.2 Å inwards, and its 3 nearest Te (at first 2.79 Å away) move about 0.45 Å inwards. At a charge of 0, its nearest Se (at first 2.67 Å away) moves about 0.2 Å inwards, and its 3 nearest Te (at first 2.79 Å away) move by 0.4 to 0.9 Å inwards, and two Te have formed a bond of 3.06 Å.", "At a charge of +2 it or the atoms near it can rearrange, but the best such structure that was found misses being stable by 0.66 eV where it comes nearest: one Te atom nearby moves 1.9 Å towards the site, and then has 1 Se at 2.60 Å, 1 Te at 2.84 Å and 1 Hg at 2.95 Å.", "These energies put the crystal 41 meV per atom above its competing phases of other formulas, so it is taken as level with them, which narrows the chemical potentials' range or fixes them.", "At a charge of 0 or above, the vacancy's holes can bond the anions around it in many ways. So further starting structures brought those anions together, or moved one towards the empty site. The most promising new structures, if any, were also relaxed in r²SCAN+rVV10, and count where it finds them clearly lower. A still lower one isn't ruled out. That near the conduction-band bottom, and at so high a charge, (0/−2) may not lie in the gap at all, given the error of the correction for the cell's size.", "The remaining notes are on the crystal's structure and ground state.", "The ground state's bands, in r²SCAN+rVV10, touch or overlap only slightly, and that functional can close a real gap."]}, "run_times": {"this_property": ["Our DFT code, r²SCAN single point, 2 runs (4 atoms): 7 s (108 k-points) and 29 s (1,728 k-points) on 4 vCPUs (AMD EPYC).", "Our DFT code, r²SCAN single point with band energies, 2 runs (4 atoms, 392 k-points): 11 s (bands at 3 k-points) and 26 s (bands at 180 k-points) on 4 vCPUs (AMD EPYC).", "Our DFT code, r²SCAN single point with band energies (4 atoms, 392 k-points, bands at 663 k-points): 16 s on 16 vCPUs (AMD EPYC).", "Our DFT code, HSE06 single point (4 atoms, 108 k-points): 21 s on 16 vCPUs (AMD EPYC).", "Our DFT code, HSE06 single point with band energies (4 atoms, 108 k-points, bands at 3 k-points): 17 s on 16 vCPUs (Intel Xeon 6975P-C).", "Our DFT code, r²SCAN single point with band energies (4 atoms, 196 k-points, bands at 4 k-points): 5 s on 4 vCPUs (Intel Xeon 6975P-C).", "Our DFT code, r²SCAN DFPT permittivity and Born charges with their ground state (4 atoms, 64 k-points): 6.3 min on 4 vCPUs (Intel Xeon Platinum 8124M).", "Our DFT code, r²SCAN DFPT Γ-point phonons with their ground state (4 atoms, 64 k-points): 31 s on one H100 GPU.", "pydefect, finite-size charge corrections, 17 runs: 2 to 3 s each on 4 vCPUs, summing to 46 s.", "Its runs, timed or not, include those on the perfect crystal, and any on an element, but not those behind its hull of competing phases."]}}